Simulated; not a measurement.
{"formula": "As2Te3O11", "space_group": "P-1", "property": "infrared spectrum", "method": {"name": "r²SCAN+rVV10, from the harmonic vibrations at Γ and the Born charges, with the response to a field in r²SCAN", "program": "dft", "known_error": "In our tests of r²SCAN on 200 measured infrared and Raman lines of 41 crystals, half of the frequencies were within 1.6% and nine in ten within 7%, soft ones worst, but no intensity was compared with a measurement."}, "notes": ["By symmetry, the optical modes are 48Ag, seen in Raman spectra alone; and 45Au, seen in infrared spectra alone.", "Only a few kinds of bond are examined in naming a mode's motion, so it may also stretch others.", "The lines are at their harmonic, transverse frequencies. Stability away from Γ wasn't calculated. Intensities are areas, averaged over directions and for a mole of the formula as it's written. A relative one has the largest as 100, and is null where symmetry forbids the line. Only the main shares of the kinetic energy are given.", "The values leave out spin–orbit coupling.", "The remaining notes are on the crystal's structure and ground state.", "The gap in r²SCAN+rVV10 is typically 20 to 30% too narrow, by our tests."], "values": {"infrared_active_lines": 45, "strongest_line_cm-1": 748, "its_intensity_km_per_mol": 2674, "total_intensity_km_per_mol": 15158, "highest_polar_longitudinal_frequency_cm-1": 893, "lines": [{"frequency_cm-1": 55, "symmetry": "Au", "relative_intensity": 0, "raman_active": false, "kinetic_energy": "Te 40%, O 32%, As 28%"}, {"frequency_cm-1": 60, "symmetry": "Ag", "relative_intensity": null, "raman_active": true, "kinetic_energy": "Te 66%, O 22%"}, {"frequency_cm-1": 63, "symmetry": "Ag", "relative_intensity": null, "raman_active": true, "kinetic_energy": "Te 70%, O 22%"}, {"frequency_cm-1": 68, "symmetry": "Au", "relative_intensity": 0, "raman_active": false, "kinetic_energy": "Te 61%, O 24%, As 16%"}, {"frequency_cm-1": 73, "symmetry": "Ag", "relative_intensity": null, "raman_active": true, "kinetic_energy": "Te 57%, O 22%, As 20%"}, {"frequency_cm-1": 78, "symmetry": "Ag", "relative_intensity": null, "raman_active": true, "kinetic_energy": "Te 60%, O 21%, As 19%"}, {"frequency_cm-1": 84, "symmetry": "Au", "relative_intensity": 0, "raman_active": false, "kinetic_energy": "Te 59%, As 22%, O 19%"}, {"frequency_cm-1": 95, "symmetry": "Ag", "relative_intensity": null, "raman_active": true, "kinetic_energy": "As 35%, O 34%, Te 31%"}, {"frequency_cm-1": 98, "symmetry": "Au", "relative_intensity": 9, "raman_active": false, "kinetic_energy": "Te 51%, O 31%, As 17%"}, {"frequency_cm-1": 111, "symmetry": "Ag", "relative_intensity": null, "raman_active": true, "kinetic_energy": "Te 65%, O 26%"}, {"frequency_cm-1": 123, "symmetry": "Ag", "relative_intensity": null, "raman_active": true, "kinetic_energy": "Te 69%, O 17%"}, {"frequency_cm-1": 128, "symmetry": "Ag", "relative_intensity": null, "raman_active": true, "kinetic_energy": "O 69%, Te 28%"}, {"frequency_cm-1": 132, "symmetry": "Au", "relative_intensity": 11, "raman_active": false, "kinetic_energy": "O 90%"}, {"frequency_cm-1": 136, "symmetry": "Au", "relative_intensity": 0, "raman_active": false, "kinetic_energy": "O 50%, Te 48%"}, {"frequency_cm-1": 138, "symmetry": "Ag", "relative_intensity": null, "raman_active": true, "kinetic_energy": "Te 43%, O 39%, As 18%"}, {"frequency_cm-1": 149, "symmetry": "Ag", "relative_intensity": null, "raman_active": true, "kinetic_energy": "O 49%, Te 28%, As 23%"}, {"frequency_cm-1": 153, "symmetry": "Au", "relative_intensity": 0, "raman_active": false, "kinetic_energy": "O 83%", "motion": "turns AsO₄ groups"}, {"frequency_cm-1": 154, "symmetry": "Au", "relative_intensity": 17, "raman_active": false, "kinetic_energy": "Te 41%, O 40%, As 19%"}, {"frequency_cm-1": 156, "symmetry": "Ag", "relative_intensity": null, "raman_active": true, "kinetic_energy": "O 60%, As 28%"}, {"frequency_cm-1": 162, "symmetry": "Au", "relative_intensity": 1, "raman_active": false, "kinetic_energy": "O 62%, Te 23%"}, {"frequency_cm-1": 164, "symmetry": "Ag", "relative_intensity": null, "raman_active": true, "kinetic_energy": "O 44%, Te 35%, As 21%"}, {"frequency_cm-1": 173, "symmetry": "Ag", "relative_intensity": null, "raman_active": true, "kinetic_energy": "O 65%, As 21%"}, {"frequency_cm-1": 174, "symmetry": "Au", "relative_intensity": 1, "raman_active": false, "kinetic_energy": "O 51%, Te 32%, As 17%"}, {"frequency_cm-1": 174, "symmetry": "Au", "relative_intensity": 1, "raman_active": false, "kinetic_energy": "O 49%, Te 31%, As 20%"}, {"frequency_cm-1": 178, "symmetry": "Ag", "relative_intensity": null, "raman_active": true, "kinetic_energy": "O 61%, Te 25%"}, {"frequency_cm-1": 191, "symmetry": "Ag", "relative_intensity": null, "raman_active": true, "kinetic_energy": "O 59%, As 22%, Te 19%"}, {"frequency_cm-1": 193, "symmetry": "Au", "relative_intensity": 31, "raman_active": false, "kinetic_energy": "O 55%, Te 27%, As 19%"}, {"frequency_cm-1": 201, "symmetry": "Ag", "relative_intensity": null, "raman_active": true, "kinetic_energy": "O 65%, As 23%"}, {"frequency_cm-1": 205, "symmetry": "Ag", "relative_intensity": null, "raman_active": true, "kinetic_energy": "O 52%, Te 24%, As 24%"}, {"frequency_cm-1": 208, "symmetry": "Ag", "relative_intensity": null, "raman_active": true, "kinetic_energy": "O 49%, Te 26%, As 25%"}, {"frequency_cm-1": 209, "symmetry": "Au", "relative_intensity": 2, "raman_active": false, "kinetic_energy": "O 46%, Te 38%, As 16%"}, {"frequency_cm-1": 212, "symmetry": "Au", "relative_intensity": 9, "raman_active": false, "kinetic_energy": "O 54%, Te 27%, As 19%"}, {"frequency_cm-1": 222, "symmetry": "Au", "relative_intensity": 0, "raman_active": false, "kinetic_energy": "O 43%, Te 29%, As 28%"}, {"frequency_cm-1": 242, "symmetry": "Au", "relative_intensity": 3, "raman_active": false, "kinetic_energy": "O 77%, Te 20%"}, {"frequency_cm-1": 247, "symmetry": "Au", "relative_intensity": 4, "raman_active": false, "kinetic_energy": "O 75%, Te 19%"}, {"frequency_cm-1": 252, "symmetry": "Ag", "relative_intensity": null, "raman_active": true, "kinetic_energy": "O 77%, Te 19%"}, {"frequency_cm-1": 253, "symmetry": "Au", "relative_intensity": 0, "raman_active": false, "kinetic_energy": "O 69%, Te 27%"}, {"frequency_cm-1": 253, "symmetry": "Ag", "relative_intensity": null, "raman_active": true, "kinetic_energy": "Te 61%, O 35%"}, {"frequency_cm-1": 263, "symmetry": "Au", "relative_intensity": 55, "raman_active": false, "kinetic_energy": "O 82%"}, {"frequency_cm-1": 268, "symmetry": "Ag", "relative_intensity": null, "raman_active": true, "kinetic_energy": "O 86%"}, {"frequency_cm-1": 281, "symmetry": "Ag", "relative_intensity": null, "raman_active": true, "kinetic_energy": "O 79%", "motion": "bends AsO₄ groups"}, {"frequency_cm-1": 292, "symmetry": "Au", "relative_intensity": 32, "raman_active": false, "kinetic_energy": "O 73%, Te 16%"}, {"frequency_cm-1": 294, "symmetry": "Au", "relative_intensity": 3, "raman_active": false, "kinetic_energy": "O 44%, Te 32%, As 24%"}, {"frequency_cm-1": 295, "symmetry": "Ag", "relative_intensity": null, "raman_active": true, "kinetic_energy": "O 83%"}, {"frequency_cm-1": 301, "symmetry": "Ag", "relative_intensity": null, "raman_active": true, "kinetic_energy": "O 84%"}, {"frequency_cm-1": 327, "symmetry": "Au", "relative_intensity": 19, "raman_active": false, "kinetic_energy": "O 74%, As 17%", "motion": "bends AsO₄ groups"}, {"frequency_cm-1": 341, "symmetry": "Ag", "relative_intensity": null, "raman_active": true, "kinetic_energy": "O 86%"}, {"frequency_cm-1": 345, "symmetry": "Au", "relative_intensity": 45, "raman_active": false, "kinetic_energy": "O 76%, Te 17%", "motion": "stretches Te–O"}, {"frequency_cm-1": 347, "symmetry": "Au", "relative_intensity": 4, "raman_active": false, "kinetic_energy": "O 85%", "motion": "bends AsO₄ groups"}, {"frequency_cm-1": 355, "symmetry": "Ag", "relative_intensity": null, "raman_active": true, "kinetic_energy": "O 94%"}, {"frequency_cm-1": 370, "symmetry": "Ag", "relative_intensity": null, "raman_active": true, "kinetic_energy": "O 75%, As 18%", "motion": "bends AsO₄ groups"}, {"frequency_cm-1": 375, "symmetry": "Ag", "relative_intensity": null, "raman_active": true, "kinetic_energy": "O 85%", "motion": "bends AsO₄ groups"}, {"frequency_cm-1": 377, "symmetry": "Au", "relative_intensity": 2, "raman_active": false, "kinetic_energy": "O 91%", "motion": "bends AsO₄ groups"}, {"frequency_cm-1": 389, "symmetry": "Au", "relative_intensity": 2, "raman_active": false, "kinetic_energy": "O 88%", "motion": "bends AsO₄ groups"}, {"frequency_cm-1": 400, "symmetry": "Ag", "relative_intensity": null, "raman_active": true, "kinetic_energy": "O 84%", "motion": "bends AsO₄ groups"}, {"frequency_cm-1": 403, "symmetry": "Au", "relative_intensity": 11, "raman_active": false, "kinetic_energy": "O 85%", "motion": "stretches Te–O"}, {"frequency_cm-1": 409, "symmetry": "Au", "relative_intensity": 0, "raman_active": false, "kinetic_energy": "O 77%, As 20%"}, {"frequency_cm-1": 413, "symmetry": "Ag", "relative_intensity": null, "raman_active": true, "kinetic_energy": "O 81%", "motion": "bends AsO₄ groups"}, {"frequency_cm-1": 427, "symmetry": "Ag", "relative_intensity": null, "raman_active": true, "kinetic_energy": "O 92%", "motion": "bends AsO₄ groups"}, {"frequency_cm-1": 437, "symmetry": "Ag", "relative_intensity": null, "raman_active": true, "kinetic_energy": "O 91%", "motion": "bends AsO₄ groups"}, {"frequency_cm-1": 442, "symmetry": "Au", "relative_intensity": 10, "raman_active": false, "kinetic_energy": "O 90%", "motion": "bends AsO₄ groups"}, {"frequency_cm-1": 443, "symmetry": "Au", "relative_intensity": 5, "raman_active": false, "kinetic_energy": "O 93%", "motion": "bends AsO₄ groups"}, {"frequency_cm-1": 452, "symmetry": "Ag", "relative_intensity": null, "raman_active": true, "kinetic_energy": "O 83%", "motion": "stretches Te–O"}, {"frequency_cm-1": 463, "symmetry": "Au", "relative_intensity": 3, "raman_active": false, "kinetic_energy": "O 84%", "motion": "stretches Te–O"}, {"frequency_cm-1": 486, "symmetry": "Ag", "relative_intensity": null, "raman_active": true, "kinetic_energy": "O 86%", "motion": "bends AsO₄ groups"}, {"frequency_cm-1": 489, "symmetry": "Au", "relative_intensity": 0, "raman_active": false, "kinetic_energy": "O 82%", "motion": "stretches Te–O"}, {"frequency_cm-1": 489, "symmetry": "Ag", "relative_intensity": null, "raman_active": true, "kinetic_energy": "O 80%, As 15%", "motion": "bends AsO₄ groups"}, {"frequency_cm-1": 496, "symmetry": "Ag", "relative_intensity": null, "raman_active": true, "kinetic_energy": "O 84%", "motion": "stretches Te–O"}, {"frequency_cm-1": 499, "symmetry": "Au", "relative_intensity": 9, "raman_active": false, "kinetic_energy": "O 88%", "motion": "stretches Te–O"}, {"frequency_cm-1": 525, "symmetry": "Ag", "relative_intensity": null, "raman_active": true, "kinetic_energy": "O 96%", "motion": "stretches Te–O"}, {"frequency_cm-1": 528, "symmetry": "Au", "relative_intensity": 2, "raman_active": false, "kinetic_energy": "O 94%", "motion": "stretches Te–O"}, {"frequency_cm-1": 616, "symmetry": "Ag", "relative_intensity": null, "raman_active": true, "kinetic_energy": "O 95%", "motion": "stretches Te–O"}, {"frequency_cm-1": 618, "symmetry": "Au", "relative_intensity": 2, "raman_active": false, "kinetic_energy": "O 95%", "motion": "stretches Te–O"}, {"frequency_cm-1": 645, "symmetry": "Au", "relative_intensity": 21, "raman_active": false, "kinetic_energy": "O 93%", "motion": "stretches Te–O"}, {"frequency_cm-1": 652, "symmetry": "Ag", "relative_intensity": null, "raman_active": true, "kinetic_energy": "O 92%", "motion": "stretches Te–O"}, {"frequency_cm-1": 675, "symmetry": "Au", "relative_intensity": 7, "raman_active": false, "kinetic_energy": "O 92%", "motion": "stretches Te–O"}, {"frequency_cm-1": 679, "symmetry": "Ag", "relative_intensity": null, "raman_active": true, "kinetic_energy": "O 92%", "motion": "stretches Te–O"}, {"frequency_cm-1": 730, "symmetry": "Ag", "relative_intensity": null, "raman_active": true, "kinetic_energy": "O 78%, As 21%", "motion": "stretches As–O antisymmetrically"}, {"frequency_cm-1": 730, "symmetry": "Au", "relative_intensity": 69, "raman_active": false, "kinetic_energy": "O 80%, As 20%", "motion": "stretches As–O antisymmetrically"}, {"frequency_cm-1": 744, "symmetry": "Au", "relative_intensity": 20, "raman_active": false, "kinetic_energy": "O 79%, As 21%", "motion": "stretches As–O antisymmetrically"}, {"frequency_cm-1": 744, "symmetry": "Ag", "relative_intensity": null, "raman_active": true, "kinetic_energy": "O 78%, As 22%", "motion": "stretches As–O antisymmetrically"}, {"frequency_cm-1": 748, "symmetry": "Au", "relative_intensity": 100, "raman_active": false, "kinetic_energy": "O 80%, As 20%", "motion": "stretches As–O antisymmetrically"}, {"frequency_cm-1": 758, "symmetry": "Ag", "relative_intensity": null, "raman_active": true, "kinetic_energy": "O 83%, As 17%", "motion": "stretches As–O antisymmetrically"}, {"frequency_cm-1": 772, "symmetry": "Ag", "relative_intensity": null, "raman_active": true, "kinetic_energy": "O 85%, As 15%", "motion": "stretches As–O antisymmetrically"}, {"frequency_cm-1": 788, "symmetry": "Ag", "relative_intensity": null, "raman_active": true, "kinetic_energy": "O 83%, As 16%", "motion": "stretches As–O antisymmetrically"}, {"frequency_cm-1": 812, "symmetry": "Au", "relative_intensity": 1, "raman_active": false, "kinetic_energy": "O 86%", "motion": "stretches As–O antisymmetrically"}, {"frequency_cm-1": 832, "symmetry": "Au", "relative_intensity": 14, "raman_active": false, "kinetic_energy": "O 92%", "motion": "stretches As–O"}, {"frequency_cm-1": 835, "symmetry": "Au", "relative_intensity": 29, "raman_active": false, "kinetic_energy": "O 88%", "motion": "stretches As–O antisymmetrically"}, {"frequency_cm-1": 843, "symmetry": "Ag", "relative_intensity": null, "raman_active": true, "kinetic_energy": "O 95%", "motion": "stretches As–O"}, {"frequency_cm-1": 848, "symmetry": "Au", "relative_intensity": 4, "raman_active": false, "kinetic_energy": "O 96%", "motion": "stretches As–O"}, {"frequency_cm-1": 852, "symmetry": "Ag", "relative_intensity": null, "raman_active": true, "kinetic_energy": "O 97%", "motion": "stretches As–O"}, {"frequency_cm-1": 863, "symmetry": "Au", "relative_intensity": 5, "raman_active": false, "kinetic_energy": "O 88%", "motion": "stretches As–O"}, {"frequency_cm-1": 864, "symmetry": "Ag", "relative_intensity": null, "raman_active": true, "kinetic_energy": "O 86%", "motion": "stretches As–O"}]}, "structure": {"cell": {"a": 6.539, "b": 7.63, "c": 10.301, "alpha": 68.09, "beta": 82.15, "gamma": 77}, "sites": [["As", "2i", 0.1869, 0.096, 0.1122], ["As", "2i", 0.3082, 0.3871, 0.3912], ["Te", "2i", 0.1843, 0.7559, 0.5182], ["Te", "2i", 0.2721, 0.6022, 0.8474], ["Te", "2i", 0.2888, 0.0445, 0.7941], ["O", "2i", 0.0308, 0.9323, 0.1516], ["O", "2i", 0.0543, 0.3113, 0.1167], ["O", "2i", 0.153, 0.2222, 0.4419], ["O", "2i", 0.1684, 0.5978, 0.4031], ["O", "2i", 0.2059, 0.5322, 0.6834], ["O", "2i", 0.2416, 0.8473, 0.6893], ["O", "2i", 0.2996, 0.1491, 0.9454], ["O", "2i", 0.3298, 0.7923, 0.9303], ["O", "2i", 0.3756, 0.9963, 0.2284], ["O", "2i", 0.4086, 0.4332, 0.2249], ["O", "2i", 0.4952, 0.2972, 0.5115]], "relaxed_in": "r²SCAN+rVV10", "starting_structure": "a calculated one from the Materials Project"}, "ground_state": {"method": "r²SCAN+rVV10", "program": "dft", "energy_above_hull_meV_per_atom": 0, "magnetic_order": "none"}, "notes_on_the_results": {"notes": ["The Born charges, as means over directions and each element's atoms, are 3.98 for As, 4.79 for Te and −2.03 for O. A line's dipole needn't follow from the mean Born charges, since their principal values run from 2.75 to 4.78 for As, from 2.61 to 6.58 for Te and from −4.34 to −0.84 for O."]}, "run_times": {"this_property": ["r²SCAN+rVV10 finite-difference Γ-point phonons with their ground state (32 atoms, 24 k-points): 11 min on 16 vCPUs (AMD EPYC).", "r²SCAN DFPT permittivity and Born charges with their ground state (32 atoms, 24 k-points, further k-points of its own for the field's response): 39 s on 16 vCPUs (AMD EPYC).", "Together these used 3.1 vCPU-hours."]}}